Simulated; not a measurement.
{"formula": "Cs2PbIBrCl2", "space_group": "I4mm", "property": "spin–orbit splittings at the band edges", "method": {"name": "r²SCAN with spin–orbit coupling", "program": "dft", "known_error": "In our tests on 11 semiconductors with no atom heavier than tellurium, r²SCAN's split-off energies were typically 5% under the measured ones (in Carrier and Wei, arXiv:cond-mat/0403409), while its gaps are usually too narrow, and its spin splittings have had only one test against measurement (Sakano et al., arXiv:1205.3005)."}, "notes": ["The bands, and so the gap, were made self-consistent with spin–orbit coupling, with no atom moved.", "Coordinates of k are in the reciprocal axes of the conventional cell.", "The remaining notes are on the crystal's structure and ground state.", "Without spin–orbit coupling, the gap in r²SCAN+rVV10 of a halide of Tl or Pb is typically about 10% too narrow.", "With spin–orbit coupling a gap in r²SCAN+rVV10 is usually too narrow, so it needn't be nearer the real one than the gap without."], "structure": {"cell": {"a": 5.622, "c": 18.43}, "sites": [["Cs", "2a", 0, 0, 0], ["Cs", "2a", 0, 0, 0.2647], ["Pb", "2a", 0, 0, 0.6234], ["I", "2a", 0, 0, 0.7986], ["Br", "2a", 0, 0, 0.4627], ["Cl", "4b", 0, 0.5, 0.1274]], "relaxed_in": "r²SCAN+rVV10", "starting_structure": "a calculated one from the Open Quantum Materials Database"}, "values": {"r²SCAN_gap_without_the_coupling_eV": 2.83, "r²SCAN_gap_with_the_coupling_eV": 1.94, "valence_top_at": "zone-boundary point k = (0.5, 0.5, 0)", "conduction_bottom_at": "zone-boundary point k = (0.5, 0.5, 0)", "valence_spin_splitting_meV": 0, "valence_spin_splitting_coefficient_α_eV_Å": 0.2, "conduction_spin_splitting_meV": 0, "conduction_spin_splitting_coefficient_α_eV_Å": 0.13}, "ground_state": {"method": "r²SCAN+rVV10", "program": "dft", "energy_above_hull_meV_per_atom": 8, "magnetic_order": "none"}, "notes_on_the_results": {"notes": ["Without the coupling, the conduction edge at the zone-boundary point k = (0.5, 0.5, 0) has three levels within 992 meV. With it, the second pair of levels there lies 1.37 eV higher than the first, and the third 2.00 eV higher. The closest fit to one threefold level has a split-off energy of 1.54 eV. That doesn't count as a value, since levels so far apart may be unrelated, and fit by chance.", "Without the coupling, the valence edge isn't a threefold level that lies clear of the other bands, so it gets no split-off energy.", "Spins at the valence edge: the band's two branches lie within 1 meV of each other. Near the zone-boundary point k = (0.5, 0.5, 0) they part by 2αk, with a linear coefficient α of 0.20 eV Å along [1 1 0], 0.15 along [1 −1 0], and next to nothing at right angles to both. The spins circle round the point at right angles to k, in Rashba's pattern. Their component along any one axis makes up at most 64% of their squared length, with each direction of k weighted by its splitting squared. The points that are equivalent to it, or nearly, have other axes, and over them all the share is 50%. Rashba's pattern makes up 98% of the spins' squared length, with the same weights.", "Spins at the conduction edge: the band's two branches lie within 1 meV of each other. Near the zone-boundary point k = (0.5, 0.5, 0) they part by 2αk, with a linear coefficient α of 0.13 eV Å across [0 0 1] and next to nothing along it. The spins mix Rashba's pattern with Dresselhaus's. Their component along any one axis makes up at most 88% of their squared length, with each direction of k weighted by its splitting squared. The points that are equivalent to it, or nearly, have other axes, and over them all the share is 50%. Rashba's pattern makes up 82% of the spins' squared length, with the same weights."]}, "run_times": {"this_property": ["r²SCAN single point, 2 runs (7 atoms): 7 s (32 k-points) and 12 s (147 k-points) on 4 vCPUs (Intel Xeon).", "r²SCAN single point with band energies, 2 runs (7 atoms, 32 k-points): 12 s (bands at 22 k-points) and 13 s (bands at 51 k-points) on 4 vCPUs.", "r²SCAN+SOC single point with band energies (7 atoms, 32 k-points, with a search for the band edges over many further k-points): 27 s on 16 vCPUs (Intel Xeon).", "Together these used 10 vCPU-minutes."]}}